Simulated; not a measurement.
{"formula": "NaAm3I8", "space_group": "R-3m", "property": "Bader charges", "method": {"name": "r²SCAN+rVV10, with Bader's analysis of the density", "program": "our DFT code", "known_error": "In our tests on over 100 crystals, our DFT code's and VASP's mean charges of an element differed by 0.01 e in the median, and by about 0.3 e at most, in perchlorates, where our DFT code's match a calculation with all the electrons."}, "notes": ["A Bader charge is not an oxidation state: in a salt it's usually smaller, and in an alloy it also counts how the atoms share the space.", "Our own script averages the atoms' charges, and gives any maximum of the density on a bond between two like atoms of a non-metal or metalloid to those atoms.", "Electrons between the atoms, as in an electride, count as an atom's unless the density has a maximum there.", "The values leave out spin–orbit coupling.", "The remaining notes are on the crystal's structure and ground state.", "Nearly all the compounds of Am from which the hull is built are copies of like elements' compounds, so a missing competing phase is likelier than usual.", "A partly filled 5f shell has several states in r²SCAN, and a calculation can end in one that is up to 0.1 eV per atom above the lowest, with another gap and another ranking of the magnetic orders. In our tests, r²SCAN's volumes for metals with moments on americium ran from 4 to 15% too large. In our tests against measurement, r²SCAN bound trivalent americium too weakly, by about 0.8 eV for each Am atom, and tetravalent by 0.4. So it can make americium divalent where it really isn't.", "The ground state's moments on americium are the spins alone, without the orbital moments that spin–orbit coupling brings. In trivalent americium, the usual kind, the orbital moment cancels the spin, so americium may really have no moment.", "Without a U, r²SCAN+rVV10 can turn an insulating oxide or halide with moments into a metal.", "r²SCAN+rVV10 can give a metal moments that are too large, or that the real one lacks, and can choose the wrong order."], "caution": "The crystal's structure or ground state is in some doubt; see the notes after the results.", "values": {"mean_charges_e": {"Na": 0.86, "Am": 1.53, "I": -0.68}, "mean_basin_volumes_Å3": {"Na": 10.0, "Am": 24.0, "I": 51.6}}, "structure": {"cell": {"a": 9.07, "c": 21.092}, "sites": [["Na", "3a", 0, 0, 0], ["Am", "9e", 0.5, 0, 0], ["I", "6c", 0, 0, 0.2451], ["I", "18h", 0.166, 0.834, 0.5815]], "relaxed_in": "r²SCAN+rVV10", "starting_structure": "a guess, made by putting other elements into another crystal's structure, with its cell estimated from like compounds, by learned potentials and a fit to DFT's volumes"}, "ground_state": {"method": "r²SCAN+rVV10", "program": "our DFT code", "energy_above_hull_meV_per_atom": 0, "magnetic_order": "ferromagnetic", "kind_of_order_is_decided_in_this_method": false}, "notes_on_the_results": {"notes": ["The remaining notes are on the crystal's structure and ground state.", "The crystal's relaxation began in space group C2/m with 12 atoms in the primitive cell, and ended within 0.03 Å of the higher symmetry of space group R-3m.", "The magnetic order is undecided, since the lowest states are too close to rank with confidence.", "The ground state's Fermi level lies about 0.1 eV below a gap of about 1.4 eV, with 1 hole between them for every 12 atoms. DFT can miss strong correlation in the 5f bands of americium, so the real states at the Fermi level may be quite different.", "Spin–orbit coupling takes the ground state's density of states at the Fermi level from 0.79 to 1.45 per eV per atom. So large a change may come from a sharp peak, and is then unreliable."]}, "run_times": {"this_property": ["Our DFT code, r²SCAN+rVV10 single point with Bader charges (12 atoms, 196 k-points, spin-polarised): 4.9 min on 16 vCPUs (Intel Xeon)."]}}